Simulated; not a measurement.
{"formula": "Nb4FeGa", "space_group": "P4/mcc", "property": "orbital make-up of the electronic states", "method": {"name": "r²SCAN, with Löwdin's projections of the states", "program": "our DFT code", "known_error": "In our tests on 61 crystals, our DFT code and VASP agreed within 0.05 eV on a centre and 1 point on a share nine times in ten, but another choice of orbitals often changes a share by 10 to 60% of itself, and typically moves a centre by 0.1 eV, or by 0.3 for an early metal's d and 0.7 for a metal's p."}, "notes": ["Our DFT code projects the states on free atoms' orbitals, made orthogonal by Löwdin's method, and our own script averages over energy, so counts and shares are approximate.", "A shell's centre is the mean energy of the middle 80% of its filled states, over all its element's atoms, and its marks are the means around their 10% and 90% points. Its count includes its share of the bonds, so a formally empty shell has one too.", "Energies are from the Fermi level, and states are counted down to −12 eV, or −17 for Nb 4d, Ga 4s and Ga 4p. A shell may have gaps between its marks, so its centre is a mean and needn't be a level. Weight in a distant band can pull a mark far out, and the centre too.", "Densities of states are of both spins, and are converged to about 5%, except beside narrow peaks and in dips. Those at the Fermi level are averaged over about 0.1 eV, so beside a steep edge they take in its tail.", "The rest of the states lies in shells that aren't named, such as most elements' outer s, or in no orbital, as between the atoms. Most metals' empty p shells aren't projected on, so their neighbours' counts and shares take in part of that weight.", "The remaining notes are on the crystal's structure and ground state.", "r²SCAN puts the magnetic metals Cr, Fe and Co too low in energy beside many of their compounds, so one that has been made can seem unstable, most of all where that element is among its competing phases.", "r²SCAN can give a metal moments that are too large, or that the real one lacks, and can choose the wrong order."], "structure": {"cell": {"a": 6.285, "c": 5.046}, "sites": [["Nb", "8m", 0.148, 0.3339, 0], ["Fe", "2a", 0, 0, 0.25], ["Ga", "2c", 0.5, 0.5, 0.25]], "relaxed_in": "r²SCAN", "starting_structure": "a calculated one from the Alexandria database"}, "values": {"filled_shells": {"Nb 4d": {"electrons_per_atom": 4.2, "centre_eV": -1.94, "lower_mark_eV": -4.0, "upper_mark_eV": -0.5}, "Fe 3d": {"electrons_per_atom": 6.7, "centre_eV": -2.64, "lower_mark_eV": -4.0, "upper_mark_eV": -0.9}, "Ga 4s": {"electrons_per_atom": 1.0, "centre_eV": -7.14, "lower_mark_eV": -9.1, "upper_mark_eV": -2.6}, "Ga 4p": {"electrons_per_atom": 2.4, "centre_eV": -2.91, "lower_mark_eV": -6.6, "upper_mark_eV": -0.7}}, "states_at_the_fermi_level_per_eV_per_atom": 0.87, "mean_states_per_eV_per_atom_in_ranges_from_the_fermi_level": {"−1.5 to 0 eV": 1.04, "−0.3 to 0 eV": 0.65, "0 to 0.3 eV": 0.93, "0 to 1.5 eV": 0.85}, "shares_at_the_fermi_level_percent": {"Nb 4d": 67, "Fe 3d": 19, "Ga 4p": 4, "the rest": 10}, "states_at_the_fermi_level_per_eV_per_atom_of_its_element": {"Nb 4d": 0.87, "Fe 3d": 0.99, "Ga 4s": 0.018, "Ga 4p": 0.2}}, "ground_state": {"method": "r²SCAN", "program": "our DFT code", "energy_above_hull_meV_per_atom": 83, "magnetic_order": "antiferromagnetic"}, "notes_on_the_results": {"notes": ["Within 1.5 eV of the Fermi level the density of states, per eV and atom and averaged over about 0.1 eV, is highest (1.36) at −1.10 eV. Within 1.5 eV of the Fermi level it is lowest (0.57) at +1.20 eV."]}, "run_times": {"this_property": ["Our DFT code, r²SCAN single point with density of states (24 atoms, 112 k-points, 832-point k-mesh for the density of states, spin-polarised): 1.7 min on 16 vCPUs (AMD EPYC)."]}}